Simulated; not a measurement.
{"formula": "C3H9Br3P2", "space_group": "P2_1/c", "property": "band gap under pressure", "method": {"name": "r²SCAN+rVV10, from cells of slightly less and more volume with the shape and atoms relaxed, at 0 K", "program": "dft", "known_error": "In our tests of r²SCAN on nine mostly stiff crystals without moments, the gap's dE/d ln V was on average 1.0 eV from the measured one and its dE/dP 7 meV per GPa, though a soft crystal's error per GPa can be many times that."}, "notes": ["Its molecules, chains or layers are only weakly bound to one another, so the modulus, and any slope per GPa, is rough.", "The remaining notes are on the crystal's structure and ground state.", "In a crystal of molecules, the gap in r²SCAN+rVV10 was typically 35 to 45% narrower than by G₀W₀ in our tests."], "caution": "Some of these results are doubtful; see the notes after them.", "structure": {"cell": {"a": 7.092, "b": 16.81, "c": 8.988, "beta": 120.83}, "sites": [["C", "4e", 0.1208, 0.0976, 0.4578], ["C", "4e", 0.2956, 0.0879, 0.8303], ["C", "4e", 0.3267, 0.233, 0.6778], ["H", "4e", 0.0331, 0.6153, 0.0508], ["H", "4e", 0.1344, 0.1098, 0.8], ["H", "4e", 0.1247, 0.0335, 0.441], ["H", "4e", 0.1373, 0.128, 0.358], ["H", "4e", 0.1699, 0.2456, 0.669], ["H", "4e", 0.2979, 0.0232, 0.8304], ["H", "4e", 0.3297, 0.2385, 0.0703], ["H", "4e", 0.4198, 0.1097, 0.9577], ["H", "4e", 0.4627, 0.2444, 0.2996], ["P", "4e", 0.3436, 0.1269, 0.6666], ["P", "4e", 0.3288, 0.5845, 0.7964], ["Br", "4e", 0.1512, 0.5945, 0.5009], ["Br", "4e", 0.2257, 0.7179, 0.8382], ["Br", "4e", 0.4904, 0.0621, 0.3084]], "relaxed_in": "r²SCAN+rVV10", "starting_structure": "a calculated one from the Materials Project"}, "values": {"gap_slope_with_pressure_meV_per_GPa": 5.9, "gap_slope_with_log_volume_eV": -0.07, "least_direct_gap_slope_with_log_volume_eV": -0.17, "hydrostatic_bulk_modulus_GPa": 11.5}, "ground_state": {"method": "r²SCAN+rVV10", "program": "dft", "energy_above_hull_meV_per_atom": 8, "band_gap_eV": 2.8, "magnetic_order": "none"}, "notes_on_the_results": {"notes": ["With 2% less and more volume (steps of 0.02 in ln V), and the shape and atoms relaxed, the pressure changes by +0.25 and −0.21 GPa, which is a bulk modulus of 11.5 GPa. Each 1% of volume changes a by 0.34%, b by 0.29% and c by 0.50%, and the angles too.", "The r²SCAN+rVV10 gap changes by +2 meV when squeezed and by 0 meV when stretched, so dE/d ln V is −0.07 eV and dE/dP is 5.9 meV per GPa. The two sides differ, so that slope is rough.", "The least direct gap changes by +5 meV when squeezed and by −2 meV when stretched, so its dE/d ln V is −0.17 eV and its dE/dP is 15.2 meV per GPa. The two sides differ, so that slope is rough.", "A slope of under 1 eV in the volume is within the method's error, so even its sign is unsure."]}, "run_times": {"this_property": ["r²SCAN+rVV10 relaxation in a fixed cell, 9 runs (68 atoms, 48 k-points): from 53 s (1 step) to 2.5 min (6 steps) on 16 vCPUs (Intel Xeon), summing to 16 min.", "r²SCAN+rVV10 single point with band energies, 3 runs (68 atoms, 12 k-points): from 32 s (bands at 43 k-points) to 45 s (bands at 50 k-points) on 16 vCPUs (Intel Xeon), summing to 1.9 min.", "Together these used 4.9 vCPU-hours."]}}